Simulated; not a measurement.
{"formula": "Zr2SiSb3", "space_group": "P-4m2", "property": "Bader charges", "method": {"name": "r²SCAN, with Bader's analysis of the density", "program": "our DFT code", "known_error": "In our tests on over 100 crystals, our DFT code's and VASP's mean charges of an element differed by 0.01 e in the median, and by about 0.3 e at most, in perchlorates, where our DFT code's match a calculation with all the electrons."}, "notes": ["Sites are numbered by element in the order of the structure's list, and are given only where an element's atoms differ by 0.05 e or more.", "A Bader charge is not an oxidation state: in a salt it's usually smaller, and in an alloy it also counts how the atoms share the space.", "Our own script averages the atoms' charges, and gives any maximum of the density on a bond between two like atoms of a non-metal or metalloid to those atoms.", "Electrons between the atoms, as in an electride, count as an atom's unless the density has a maximum there.", "The values leave out spin–orbit coupling."], "values": {"mean_charges_e": {"Zr": 1.45, "Si": -0.59, "Sb": -0.77}, "charges_of_unlike_sites_e": {"Sb1": -0.59, "Sb2": -0.86}, "mean_basin_volumes_Å3": {"Zr": 15.1, "Si": 20.1, "Sb": 27.6}}, "structure": {"cell": {"a": 3.912, "c": 8.7}, "sites": [["Zr", "2g", 0, 0.5, 0.2538], ["Si", "1a", 0, 0, 0], ["Sb", "1b", 0.5, 0.5, 0], ["Sb", "2g", 0, 0.5, 0.6129]], "relaxed_in": "r²SCAN", "starting_structure": "a calculated one, made by putting other elements into a structure from the Materials Project or the Crystallography Open Database and relaxing it with the learned potential PET-OMat"}, "ground_state": {"method": "r²SCAN", "program": "our DFT code", "energy_above_hull_meV_per_atom": 13, "magnetic_order": "none"}, "run_times": {"this_property": ["Our DFT code, r²SCAN single point with Bader charges (6 atoms, 648 k-points): 18 s on 4 vCPUs (AMD EPYC)."]}}